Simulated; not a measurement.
{"formula": "Al2HfO5", "space_group": "Cmcm", "property": "point defect", "of": {"defect": "Hf vacancy"}, "method": {"name": "r²SCAN supercell at one k-point, searched from several starting structures in PBEsol, corrected for its size, and set against HSE06's band edges", "program": "VASP 6.6.1, with our DFT code for the band edges and the permittivity, and pydefect 0.10.1 for the correction"}, "notes": ["Charges from +4 to −4 were calculated, in a supercell of 80 atoms whose images lie 9.5 Å apart. There, at one mean-value k-point, away from Γ, VASP relaxed 82 defect structures with PBEsol, and then, with r²SCAN, the best at each charge that the defect held. A relaxation stops, often at its first step in the second functional, once it is predicted to gain under 4 meV more in the first or 8 meV in the second, and that gain is counted. One that runs out of steps may have up to 50 meV left. The size correction (after Kumagai and Oba) uses a static permittivity of 8 to over 200 by axis.", "Each charge's spin was chosen at a k-point that splits degenerate levels, and in PBEsol unless another came close there, so a higher one may be the true one. Only the nearest neighbours are listed, so longer bonds may be left out.", "The remaining notes are on the crystal's structure and ground state.", "The gap in r²SCAN is typically 20 to 30% too narrow, by our tests."], "caution": "Some of these results are doubtful; see the notes after them.", "values": {"stable_charges": null, "transition_levels": null, "formation_energy_with_fermi_level_at_valence_band_top_eV": null, "formation_energy_with_fermi_level_in_mid_gap_eV": null}, "structure": {"cell": {"a": 3.634, "b": 9.515, "c": 10.216}, "sites": [["Al", "8f", 0, 0.1368, 0.0474], ["Hf", "4c", 0, 0.8119, 0.25], ["O", "4c", 0, 0.2224, 0.25], ["O", "8f", 0, 0.0403, 0.6127], ["O", "8f", 0, 0.3102, 0.5618]], "relaxed_in": "r²SCAN", "starting_structure": "a calculated one from the Materials Project"}, "ground_state": {"method": "r²SCAN", "program": "our DFT code", "energy_above_hull_meV_per_atom": 96, "magnetic_order": "none"}, "notes_on_the_results": {"notes": ["The band edges are HSE06's, by our DFT code, 6.8 eV apart. Aligned by the mean electrostatic potential, HSE06's valence-band top lies 0.78 eV below r²SCAN's, and its conduction-band bottom 0.20 eV above r²SCAN's, whose gap is 5.83 eV with the supercell's settings. These values leave out spin–orbit coupling, which hardly changes the ground state's gap. Unless it is said below, a deep level stays put while those edges move, so its depth changes by that edge's shift.", "The defect's levels aren't settled, since at a charge of −2 a run didn't finish or didn't settle.", "The study goes on without counting those runs of the defect, so none of the numbers below is settled. That leaves no calculated state at a charge of −2, though one there may be stable. It may lie far lower, so any formation energy below may be far too high, and any charge beyond those that were calculated is a guess. As the Fermi level rises through the gap, the defect's charge goes from +4 to +1, then −1, then −3, then −4. (+4/+1) lies 1.59 eV above the valence-band top and 5.23 eV below the conduction-band bottom. It takes more than one electron at once (negative U), and there the charge +3 lies 0.18 eV higher and +2 lies 0.34 eV higher. (+1/−1) lies 1.80 eV above the valence-band top and 5.01 eV below the conduction-band bottom. It takes more than one electron at once, but there the charge 0 lies 0.01 eV higher, so near that a negative U isn't shown. (−1/−3) isn't settled: at a charge of −2, a state that holds its hole may be missing. Whatever that state's energy, the charges −1 and −3 cross 1.95 eV above the valence-band top and 4.86 eV below the conduction-band bottom. The charge of −1 may not be stable at all, since the state at a charge of −2 may lie lower. (−3/−4) lies 2.36 eV above the valence-band top and 4.45 eV below the conduction-band bottom.", "At a charge of −4, its 6 nearest O (at first 1.99 to 2.25 Å away) move about 0.15 Å outwards. At a charge of −3, with one unpaired electron and 69% of the atoms' spin on one O, its 6 nearest O (at first 1.99 to 2.25 Å away) move about 0.1 Å outwards. At a charge of −1, with one unpaired electron and 95% of the atoms' spin on two O, its 6 nearest O (at first 1.99 to 2.25 Å away) move by up to 0.2 Å outwards and 0.2 Å inwards, and two O have formed a bond of 1.33 Å. At a charge of +1, with one unpaired electron and 85% of the atoms' spin on three O, one O atom nearby moves 3.2 Å, into the empty site, and then has 2 O at 1.35 Å. At a charge of +4, with two unpaired electrons and 49% of the atoms' spin on two O, one O atom nearby moves 2.0 Å, and then has 2 O at 1.32 to 1.48 Å, while one other O atom moves 2.0 Å towards the site, and 4 atoms have between them formed 3 O–O bonds of 1.32 to 1.48 Å.", "Formation energy, not settled: 0.83 eV with the Fermi level in mid-gap (−0.18 eV at the valence-band top and −12.80 eV at the conduction-band bottom), under the conditions of growth that favour the defect most, with a chemical potential, counted from the element at 0 K, of −9.21 eV for Hf, in equilibrium with O₂ gas at 1000 K and 1 bar and solid HfO₂ from the Materials Project. Under the conditions that favour it least, it costs 8.36 eV more. Where the energy is below zero, the defect would form until it had moved the Fermi level. These energies put the crystal 96 meV per atom above its competing phases of other formulas, so it is taken as level with them, which narrows the chemical potentials' range or fixes them.", "At a charge of −3 the defect can capture an electron from the conduction-band bottom, which frees 4.45 eV. Its luminescence isn't settled, since its levels aren't, so these numbers are only for information. The atoms then move, by 3.4 amu^½ Å in mass-weighted distance, and give 1.62 eV to phonons, so the emission peaks at 2.83 eV. Of that relaxation, 0.65 eV is the correction for the cell's size, mostly for the ions' polarisation beyond it. The motion and its forces are only those within the cell. By the forces that set off that motion, the phonons' mean energy is 80 meV, and so the Huang–Rhys factor is 20. That makes the band 0.85 eV wide at half its height in the cold, and 0.89 eV at 300 K. The two states' parabolas cross 1.2 eV up, which is the classical barrier to capture without light. Any error in HSE06's gap passes into these energies.", "At a charge of 0 at least one starting structure didn't settle, or rearranged the whole cell, and is left out. At a charge of −2 or above, the vacancy's holes can bond the anions around it in many ways. So further starting structures brought those anions together, or moved one towards the empty site. The most promising new structures, if any, were also relaxed in r²SCAN, and count where it finds them clearly lower. A still lower one isn't ruled out."], "on_the_method": {"known_error": "This sort of defect wasn't checked systematically, but donors' levels deeper than 0.1 eV were 0.4 eV from measured ones on average, and anion vacancies' 0.6 eV; formation energies were 0.5 eV off for Schottky and Frenkel pairs, nearly all in halides, and a like calculation of neutral oxygen vacancies was 0.8 eV off."}}, "run_times": {"this_property": ["Our DFT code, r²SCAN single point (16 atoms, 80 k-points): 10 s on 4 vCPUs (Intel Xeon 6975P-C).", "Our DFT code, HSE06 single point with band energies (16 atoms, 30 k-points, bands at 5 k-points): 49 s on 16 vCPUs (AMD EPYC).", "Our DFT code, r²SCAN single point with band energies (16 atoms, 108 k-points, bands at 4 k-points): 13 s on 4 vCPUs (AMD EPYC).", "Our DFT code, r²SCAN DFPT Γ-point phonons, permittivity and Born charges with their ground state (16 atoms, 80 k-points, further k-points of its own for the field's response): 32 s on 16 vCPUs (AMD EPYC).", "pydefect, finite-size charge corrections, 79 runs: 3 to 6 s each on 4 vCPUs, summing to 5.4 min.", "Its runs, timed or not, include those on the perfect crystal, and any on an element, but not those behind its hull of competing phases."]}}